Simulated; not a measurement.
{"material": "amorphous SiO₂/largely crystalline HfO₂ with an oxide layer of 75% Ce and 25% Sc", "family": "dipole layers between amorphous silica and largely crystalline hafnia", "design": {"dopant": "Ce", "codopant": "Sc", "share": 25}, "added_cations_1e14_per_cm2": {"Ce": 5.44, "Sc": 1.81}, "method": "Learned potentials made this structure. NEP89 quenched the two films, and PET-MAD relaxed them, and then, with every mass set to 25 u, melted the middle of the stack at 5000 K, held it at 3200 K for 4.5 ps, cooled it to 1400 K in 9 ps and then to 100 K, and relaxed it. r²SCAN at 500 eV (PAW, Γ point, dipole correction) then relaxed it for up to 12 steps, towards 0.12 eV/Å. Atoms tagged 0 stayed where the potentials put them, and those tagged 2 moved as one body. The undoped stacks' and crystalline oxides' values were calculated beforehand in the DFT code, with the same PAW files. A threshold shift is the vacuum step of a blank, which is the same stack with a layer of HfO₂, less this stack's.", "check_against_measurements": "This method missed its check: for six elements, differences between mean shifts were 0.32 V off, where 0.25 was allowed and predicting no change gives 0.44. That supports a large change's direction, and not its size. The other quantities are unchecked. No measured shift was compared for Ce. Measured with Sc alone, in other stacks: −0.05 V for a whole film of its oxide, with fixed charge taken out (Adachi et al., ECS Transactions 11(4), 157, 2007).", "limits": "There is no silicon channel, gate metal or fixed charge, and the layer was put at the interface by hand. The potentials have no explicit long-range electrostatics. PET-MAD's energies favour large dipoles more than r²SCAN's do, so it probably exaggerates differences between layers. The slab's free faces can set its gap. The melt's height is fixed by an assumed volume for each oxide, which the added thickness mostly repeats.", "note": "This is one small glass. Its step scatters from glass to glass by 0.6 to 1.2 V, depending on the layer, so only the mean of many is a prediction. A state's shares are as the DFT code divides it among the atoms, and another division would give other shares.", "zero_of_the_shifts": "The blank only adds HfO₂ to HfO₂, which should shift nothing, yet its vacuum step lies 0.26 ± 0.05 V from that of the stack with no layer, for an unknown cause. So the zero of these shifts is unsure by about that much, and those from the blank were mostly more negative than the measured ones.", "threshold_shift_of_all_cells_V": {"mean": -0.376, "standard_error": 0.057, "cells": 125, "mean_from_the_stack_with_no_layer": -0.111}, "r2SCAN": {"vacuum_step_hafnia_less_silica_eV": -2.262, "slab_gap_eV": 1.306, "highest_filled_state_shares": {"Si": 0.03, "O": 0.94, "Hf": 0.0, "Ce": 0.02, "Sc": 0.01}, "lowest_empty_state_shares": {"Si": 0.0, "O": 0.05, "Hf": 0.0, "Ce": 0.95, "Sc": 0.0}, "threshold_shift_V": 0.736, "largest_force_left_eV_per_angstrom": 0.137, "dopants": {"Ce": {"effective_coordination_number": 5.54, "oxygen_bond_angstrom": 2.266, "share_of_its_oxygens_on_Si": 0.35, "share_of_its_oxygens_on_Hf": 0.65}, "Sc": {"effective_coordination_number": 4.5, "oxygen_bond_angstrom": 2.036, "share_of_its_oxygens_on_Si": 0.5, "share_of_its_oxygens_on_Hf": 0.5}}, "Si_O_Si_bridges": 41, "oxygens_on_one_Si": 14, "O_O_bonds": 0}, "structure_from_the_learned_potentials": {"cell_angstrom": [10.5, 10.5, 30.0], "elements": "Si Si O O Si O Si O Si Si O O O O O O Si O O Si O O Si O O O O O Si O O O O Si O O Si Si O O Si O Si Si O O Si Si O O O O O O Si O O O O O O O Si O O Si O Si Si O O Si O O O Hf Hf O Hf Hf O Hf Hf O O O O O O Hf O O O O O O O O O Hf Hf O O O Hf Hf O O O Hf O O O O Hf O Hf O O Hf Hf O Hf Hf Hf Hf O O O O O Hf O Hf O O O O O Hf O O O Hf O O O O O O O Ce Sc O O O O Ce O Ce O Sc O Ce O Ce Ce", "tags": "10101111000111100010000110110000000110011110001110101001110001100001000111221222111212212211122122212112111212222121112212112121112222112121112211111111111111111111111", "positions_angstrom": [[10.184, 4.988, 11.104], [3.743, 7.962, 6.522], [9.552, 8.648, 14.117], [6.683, 7.696, 8.417], [8.937, 8.382, 12.653], [1.294, 7.928, 9.796], [6.194, 9.52, 12.288], [2.682, 5.635, 9.575], [7.82, 4.75, 7.575], [2.595, 2.684, 7.852], [5.491, 1.182, 6.689], [4.248, 1.186, 10.984], [3.93, 6.441, 12.377], [5.931, 3.967, 18.674], [5.966, 9.804, 10.718], [7.615, 5.301, 9.094], [2.109, 6.927, 8.832], [10.08, 1.79, 8.688], [6.202, 6.722, 10.831], [6.416, 6.373, 9.302], [4.412, 10.348, 8.651], [3.906, 3.559, 8.171], [4.159, 0.345, 7.114], [0.934, 5.264, 12.047], [7.795, 9.545, 12.588], [9.396, 4.462, 7.412], [6.329, 5.419, 13.061], [1.732, 0.106, 12.925], [6.806, 7.455, 6.806], [1.114, 6.364, 7.7], [6.284, 1.548, 9.185], [2.072, 2.208, 9.288], [2.573, 7.153, 5.67], [4.028, 4.717, 9.292], [5.128, 5.672, 8.639], [8.811, 4.531, 11.916], [10.173, 7.801, 9.894], [6.64, 1.864, 7.62], [7.368, 5.939, 6.55], [3.713, 3.439, 13.679], [9.079, 3.894, 15.702], [2.36, 5.441, 14.415], [9.532, 8.406, 15.742], [9.496, 8.738, 6.878], [3.752, 9.564, 6.222], [1.523, 3.654, 7.178], [0.524, 1.186, 12.784], [0.542, 2.305, 9.852], [4.194, 4.148, 10.78], [0.493, 5.216, 5.482], [8.408, 6.873, 12.813], [6.892, 3.44, 7.342], [1.274, 2.505, 13.46], [9.544, 8.254, 8.439], [1.056, 6.641, 6.108], [9.795, 6.274, 10.188], [9.743, 8.598, 11.262], [0.083, 3.82, 10.074], [3.296, 7.754, 8.087], [2.926, 1.389, 6.961], [8.011, 1.134, 7.222], [0.089, 4.427, 15.614], [5.487, 6.634, 12.278], [10.473, 7.84, 5.925], [5.292, 7.533, 6.19], [9.605, 1.288, 7.194], [10.063, 10.273, 6.812], [5.219, 0.514, 9.894], [0.107, 3.94, 6.474], [7.954, 8.522, 6.335], [10.096, 2.412, 6.086], [7.995, 5.331, 13.055], [0.844, 2.462, 20.8], [3.376, 3.58, 16.516], [2.103, 4.22, 22.701], [8.823, 0.719, 24.083], [5.051, 0.694, 20.387], [4.821, 7.724, 22.507], [3.576, 0.721, 24.092], [6.237, 2.47, 22.982], [8.348, 7.268, 19.302], [9.859, 7.916, 20.362], [4.386, 9.95, 16.061], [10.074, 4.223, 22.496], [8.331, 4.54, 19.578], [10.072, 0.722, 22.5], [4.872, 2.474, 24.459], [3.278, 10.002, 17.678], [4.822, 0.725, 22.504], [0.99, 5.971, 22.982], [6.407, 10.081, 16.256], [6.451, 2.364, 14.821], [1.281, 2.154, 16.534], [10.071, 7.722, 22.497], [2.102, 7.723, 22.702], [6.128, 9.444, 20.883], [10.12, 2.474, 24.456], [7.68, 9.472, 24.506], [7.679, 5.967, 24.511], [7.49, 2.666, 19.175], [6.237, 9.471, 22.984], [3.128, 4.693, 19.54], [5.661, 0.174, 13.279], [2.429, 2.471, 24.518], [2.236, 7.092, 15.454], [2.122, 9.352, 19.17], [3.062, 7.458, 19.678], [2.43, 9.472, 24.517], [8.866, 9.678, 20.007], [3.574, 7.721, 24.094], [7.352, 0.721, 22.691], [4.822, 4.228, 22.507], [2.102, 0.721, 22.704], [0.928, 0.56, 18.728], [0.989, 2.471, 22.986], [3.799, 2.192, 19.832], [10.064, 4.08, 20.402], [3.654, 9.755, 20.385], [10.121, 9.467, 24.457], [8.826, 7.717, 24.083], [1.848, 3.579, 15.08], [7.678, 2.468, 24.505], [10.059, 0.811, 20.295], [4.914, 7.877, 20.308], [0.988, 9.47, 22.985], [1.762, 6.055, 18.929], [7.352, 4.221, 22.692], [9.078, 2.246, 15.697], [0.671, 4.276, 18.699], [8.202, 4.192, 17.036], [7.348, 7.719, 22.699], [3.574, 4.221, 24.093], [10.121, 5.968, 24.454], [8.825, 4.218, 24.081], [5.79, 5.67, 16.346], [0.793, 9.524, 20.876], [4.872, 5.972, 24.468], [6.124, 2.517, 20.876], [2.429, 5.972, 24.513], [4.831, 4.136, 20.313], [0.661, 7.878, 18.833], [8.237, 4.61, 14.481], [4.874, 9.474, 24.463], [6.235, 5.969, 22.99], [0.347, 1.461, 11.19], [8.937, 1.373, 18.439], [5.735, 8.106, 12.889], [6.343, 0.85, 18.854], [0.457, 5.994, 20.771], [2.496, 6.284, 17.159], [3.68, 0.97, 15.099], [5.247, 4.077, 15.245], [10.21, 1.068, 16.962], [9.238, 9.946, 16.318], [5.668, 5.994, 20.738], [5.849, 7.996, 18.514], [0.549, 7.959, 15.977], [3.578, 1.258, 13.004], [3.681, 8.372, 15.193], [7.723, 0.769, 14.549], [9.572, 0.921, 13.428], [2.881, 4.851, 12.198], [8.794, 2.37, 20.713], [7.214, 5.934, 17.963], [8.378, 7.588, 16.536], [7.48, 9.453, 18.164], [2.334, 2.704, 18.337]]}, "structure_after_r2SCAN": {"cell_angstrom": [10.5, 10.5, 30.0], "elements": "Si Si O O Si O Si O Si Si O O O O O O Si O O Si O O Si O O O O O Si O O O O Si O O Si Si O O Si O Si Si O O Si Si O O O O O O Si O O O O O O O Si O O Si O Si Si O O Si O O O Hf Hf O Hf Hf O Hf Hf O O O O O O Hf O O O O O O O O O Hf Hf O O O Hf Hf O O O Hf O O O O Hf O Hf O O Hf Hf O Hf Hf Hf Hf O O O O O Hf O Hf O O O O O Hf O O O Hf O O O O O O O Ce Sc O O O O Ce O Ce O Sc O Ce O Ce Ce", "tags": "10101111000111100010000110110000000110011110001110101001110001100001000111221222111212212211122122212112111212222121112212112121112222112121112211111111111111111111111", "positions_angstrom": [[10.217, 5.09, 11.098], [3.743, 7.962, 6.522], [9.879, 9.022, 13.964], [6.683, 7.696, 8.417], [9.091, 8.667, 12.613], [1.314, 7.933, 9.8], [6.327, 9.744, 12.371], [2.688, 5.641, 9.6], [7.82, 4.75, 7.575], [2.595, 2.684, 7.852], [5.491, 1.182, 6.689], [4.278, 1.28, 10.913], [4.078, 6.792, 12.153], [6.463, 4.772, 18.465], [6.008, 9.915, 10.8], [7.615, 5.301, 9.094], [2.109, 6.927, 8.832], [10.08, 1.79, 8.688], [6.383, 6.831, 10.814], [6.416, 6.373, 9.302], [4.412, 10.348, 8.651], [3.906, 3.559, 8.171], [4.159, 0.345, 7.114], [0.989, 5.457, 11.974], [7.951, 9.854, 12.602], [9.396, 4.462, 7.412], [6.457, 5.688, 13.077], [2.147, 0.532, 12.978], [6.806, 7.455, 6.806], [1.114, 6.364, 7.7], [6.284, 1.548, 9.185], [2.072, 2.208, 9.288], [2.573, 7.153, 5.67], [4.028, 4.717, 9.292], [5.128, 5.672, 8.639], [8.884, 4.713, 12.016], [10.19, 7.862, 9.878], [6.64, 1.864, 7.62], [7.368, 5.939, 6.55], [3.964, 4.035, 13.638], [9.384, 4.31, 15.636], [2.52, 6.01, 14.235], [9.955, 8.866, 15.589], [9.496, 8.738, 6.878], [3.752, 9.564, 6.222], [1.523, 3.654, 7.178], [0.883, 1.516, 12.791], [0.544, 2.356, 9.842], [4.222, 4.192, 10.803], [0.493, 5.216, 5.482], [8.566, 7.166, 12.867], [6.892, 3.44, 7.342], [1.6, 2.942, 13.297], [9.544, 8.254, 8.439], [1.056, 6.641, 6.108], [9.759, 6.356, 10.197], [9.785, 8.784, 11.165], [0.054, 3.865, 10.102], [3.296, 7.754, 8.087], [2.926, 1.389, 6.961], [8.011, 1.134, 7.222], [0.33, 4.905, 15.354], [5.64, 6.883, 12.23], [10.473, 7.84, 5.925], [5.292, 7.533, 6.19], [9.605, 1.288, 7.194], [10.063, 10.273, 6.812], [5.227, 0.526, 9.88], [0.107, 3.94, 6.474], [7.954, 8.522, 6.335], [10.096, 2.412, 6.086], [8.127, 5.638, 13.095], [1.457, 3.331, 20.529], [3.705, 4.266, 16.397], [2.746, 5.091, 22.468], [9.466, 1.59, 23.85], [5.644, 1.577, 20.165], [5.465, 8.596, 22.275], [4.219, 1.592, 23.86], [6.88, 3.342, 22.75], [8.972, 8.253, 18.971], [10.49, 8.756, 20.132], [4.868, 10.547, 15.695], [10.717, 5.094, 22.264], [8.864, 5.474, 19.417], [10.716, 1.593, 22.268], [5.515, 3.345, 24.226], [3.878, 10.562, 17.398], [5.465, 1.596, 22.272], [1.633, 6.842, 22.75], [6.88, 10.686, 16.114], [6.712, 2.789, 14.558], [1.61, 2.858, 16.431], [10.714, 8.593, 22.265], [2.746, 8.594, 22.47], [6.761, 10.298, 20.591], [10.764, 3.345, 24.224], [8.324, 10.343, 24.274], [8.323, 6.838, 24.279], [8.107, 3.509, 18.851], [6.88, 10.342, 22.752], [3.658, 5.484, 19.359], [5.778, 0.379, 13.388], [3.073, 3.342, 24.285], [2.655, 7.702, 15.196], [2.757, 10.143, 18.946], [3.665, 8.259, 19.478], [3.074, 10.343, 24.284], [9.449, 10.513, 19.989], [4.218, 8.592, 23.862], [7.995, 1.592, 22.458], [5.465, 5.1, 22.274], [2.745, 1.592, 22.472], [1.537, 1.32, 18.521], [1.633, 3.342, 22.753], [4.376, 3.017, 19.595], [10.607, 4.973, 20.179], [4.281, 10.595, 20.159], [10.765, 10.338, 24.224], [9.469, 8.588, 23.851], [2.161, 4.124, 14.909], [8.322, 3.34, 24.273], [10.671, 1.632, 20.076], [5.498, 8.704, 20.108], [1.632, 10.341, 22.753], [2.369, 6.886, 18.693], [7.996, 5.092, 22.46], [9.377, 2.673, 15.599], [1.189, 5.151, 18.467], [8.67, 4.569, 17.078], [7.992, 8.59, 22.466], [4.218, 5.092, 23.861], [10.764, 6.839, 24.221], [9.468, 5.089, 23.849], [6.279, 6.21, 16.153], [1.416, 10.35, 20.66], [5.515, 6.843, 24.236], [6.729, 3.371, 20.658], [3.072, 6.843, 24.281], [5.398, 4.959, 20.098], [1.276, 8.716, 18.597], [8.345, 4.998, 14.565], [5.517, 10.345, 24.23], [6.878, 6.84, 22.757], [0.448, 1.563, 11.227], [9.512, 1.98, 18.254], [5.99, 8.286, 12.928], [6.914, 1.732, 18.61], [1.06, 6.863, 20.55], [3.097, 7.009, 16.92], [4.013, 1.656, 15.031], [5.608, 4.531, 15.188], [10.707, 1.555, 16.742], [9.643, 10.355, 16.273], [6.256, 6.826, 20.512], [6.441, 8.723, 18.331], [1.0, 8.53, 15.813], [3.899, 1.845, 12.898], [4.08, 8.983, 14.882], [8.048, 1.192, 14.451], [10.02, 1.203, 13.586], [2.956, 5.23, 12.071], [9.424, 3.238, 20.391], [7.705, 6.701, 17.722], [8.852, 7.882, 16.233], [8.012, 10.26, 18.201], [2.731, 3.505, 18.234]]}, "run_times": ["melt and quench of 2 cells with the learned potential PET-MAD, 64 runs (167 atoms): 2,553 to 7,236 s each on 4 vCPUs (AMD EPYC, Intel Xeon).", "r²SCAN relaxation, 128 runs (167 atoms): 514 to 8,829 s each on 16 vCPUs (AMD EPYC, Intel Xeon).", "HSE06 single point, 4 runs (167 atoms): 463 to 1,348 s each on 16 vCPUs (AMD EPYC, Intel Xeon)."]}